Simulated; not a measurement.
{"title": "The residual resistivity of Rh (fcc) with Mg on sites of Rh, 5.8 for each 100 of all its sites", "composition, at.%": {"Rh": 94.2, "Mg": 5.8}, "the perfect crystal": "Rh (fcc), Fm-3m (225)", "series": ["The residual resistivity of Rh (fcc) with Mg on sites of Rh", "The residual resistivity of Rh (fcc) with defects, about 6 for each 100 of all the crystal's sites", "The residual resistivity of metals with Mg on sites of the host, about 6 for each 100 of all the crystal's sites"], "method": "The Kubo–Greenwood formula, summed by our own script on the levels and velocities of plane-wave PAW DFT in VASP 6.6.1, in r²SCAN, PBEsol and LDA, all on structures that PBEsol relaxed at 400 eV on 2×2×2 k-points. Each method has one self-consistent run on each cell, on 8 other inequivalent k-points, at 400 eV, with a Gaussian smearing of 0.1 eV and the PBE PAW datasets Mg and Rh. The runs have no spin, and no moments were tried. A periodic cell conducts perfectly by itself, so each one's conductivity, as a mean over directions, was summed with an added scattering rate η of 0.1 to 0.5 eV (a Lorentzian's half width), and fitted to 1/(ρ + aη) + cη. The result is the cells' mean ρ, and the extrapolation is our own. The atoms are at rest, so it leaves out phonons, as well as grain boundaries, surfaces, spin–orbit coupling and localisation beyond the cell.", "structures found by": "Three supercells of different shapes each had 208 Rh sites. In each, 12 random Rh atoms were replaced by Mg. Each cell was shaken and relaxed on the learned potential PET-MAD, and PBEsol then relaxed its atoms and its cell. The disorder is frozen in, and wasn't annealed. We didn't calculate whether the crystal would hold so much, or would hold it in this form, so a real film may instead have other defects, clusters or a second phase.", "our tests": "We compared about 680 of our results with about 3 defects for each 100 sites, in PBEsol, with the dilute limit by another method and program, which they needn't match exactly. In hosts with ample carriers, about 530 defects with no spin gave a median of 0.99 times that limit, with four fifths between 0.78 and 1.22 times, and all between 0.3 and 2.5. Another 70 weak scatterers, whose limit is under 5 µΩ·cm, gave 0.8 to 2.3 times, and 34 that were run with spin 0.2 to 1.9. In semimetals and other hosts with few carriers, 46 gave 0.1 to 3.3 times. That leaves out the cases that we call unresolved and ten whose guests lay in another place, and no larger amount was compared. The functionals share these errors, so their spread is no bound on them.", "lab check": "This method narrowly passed its lab check on crystals. r²SCAN (or PBEsol, for three with moments) was off by a factor of 1.32 on average, where our limit for passing is 1.35, against the measured residual resistivities of 21 crystals with 2 to 26% of vacancies or solutes. It gave 0.6 to 1.3 times the measured value, but 3.5 times for one nitride whose perfect crystal is unstable. It put in the right order all ten pairs that differ only in amount, and whose measured values differ by over 20%. None had interstitials or exchanged atoms, and none was of NiAl, TiN, Ru, Mo, Rh or Ir.", "results": {"r²SCAN": {"the residual resistivity, in µΩ·cm": 19.1, "the same from each cell alone, µΩ·cm": [19.1, 18.4, 20.0], "the same from η of 0.2 to 0.6 eV, µΩ·cm": 19.7, "the same for the perfect crystal, which should give zero, µΩ·cm": 0.3, "states at the Fermi level, per eV and atom": 1.1, "the perfect crystal's states there": 1.1}, "PBEsol": {"the residual resistivity, in µΩ·cm": 19.2, "the same from each cell alone, µΩ·cm": [18.9, 18.4, 20.2], "the same from η of 0.2 to 0.6 eV, µΩ·cm": 19.8, "the same for the perfect crystal, which should give zero, µΩ·cm": 0.3, "states at the Fermi level, per eV and atom": 1.2, "the perfect crystal's states there": 1.2}, "LDA": {"the residual resistivity, in µΩ·cm": 19.1, "the same from each cell alone, µΩ·cm": [18.8, 18.3, 20.1], "the same from η of 0.2 to 0.6 eV, µΩ·cm": 19.7, "the same for the perfect crystal, which should give zero, µΩ·cm": 0.3, "states at the Fermi level, per eV and atom": 1.2, "the perfect crystal's states there": 1.2}}, "the methods' range, as % of their mean": 1, "the resistivity over the number of defects for each 100 of all the sites, µΩ·cm": {"r²SCAN": 3.3, "PBEsol": 3.3, "LDA": 3.3}, "each element's rough share of the states at the Fermi level within the atoms' spheres, in r²SCAN, %": {"Rh": 100, "Mg": 0}, "the relaxed cells, in PBEsol": {"density, g/cm³": 12.0, "the perfect crystal's density, g/cm³": 12.7, "swelling over the perfect crystal with as many sites, % by volume (unsure by 0.5 points or more)": 0.9, "the largest principal strain of any cell against the perfect crystal, at equal volumes, % (unsure by up to 2 points)": 0.1, "rms move of the atoms from their sites, Å": 0.03, "shortest and typical distance from an atom of the first element to the nearest of the second, Å": {"Mg–Mg": [2.76, 3.43], "Mg–Rh": [2.63, 2.66], "Rh–Rh": [2.61, 2.65]}}, "the first cell": {"vectors, Å": [[3.788, -9.462, 9.468], [3.78, -7.569, -11.357], [13.252, 5.68, 0.005]], "atoms, Å": [["Mg", 17.03, -11.35, -1.88], ["Mg", 9.47, -7.57, -5.68], ["Mg", 11.33, -11.31, -0.07], ["Mg", 15.15, -7.55, 0.01], ["Mg", 13.32, -11.32, 1.94], ["Mg", 7.53, -3.84, -7.53], ["Mg", 5.66, -9.46, -3.78], ["Mg", 15.14, -0.01, -3.76], ["Mg", 15.14, 0.0, 0.0], ["Mg", 7.58, -1.9, -1.89], ["Mg", 7.54, -3.79, 3.75], ["Mg", 9.49, -3.77, 5.72], ["Rh", 17.02, -3.78, -9.46], ["Rh", 17.03, -5.68, -7.57], ["Rh", 17.05, -7.54, -5.69], ["Rh", 15.15, -11.36, -3.79], ["Rh", 17.04, -9.43, -3.8], ["Rh", 18.94, -7.56, -3.79], ["Rh", 15.13, -13.27, -1.89], ["Rh", 18.93, -9.45, -1.89], ["Rh", 11.37, -5.67, -9.46], ["Rh", 13.25, -3.81, -9.44], ["Rh", 15.16, -1.89, -9.44], ["Rh", 9.44, -9.46, -7.6], ["Rh", 11.37, -7.6, -7.59], ["Rh", 13.25, -5.7, -7.55], ["Rh", 15.13, -3.79, -7.59], ["Rh", 9.46, -11.34, -5.66], ["Rh", 11.35, -9.45, -5.67], ["Rh", 13.24, -7.59, -5.68], ["Rh", 15.14, -5.67, -5.66], ["Rh", 17.02, -3.79, -5.7], ["Rh", 9.47, -13.26, -3.79], ["Rh", 11.34, -11.35, -3.75], ["Rh", 13.26, -9.43, -3.75], ["Rh", 15.13, -7.58, -3.76], ["Rh", 17.02, -5.69, -3.78], ["Rh", 9.44, -15.14, -1.89], ["Rh", 11.35, -13.27, -1.9], ["Rh", 13.29, -11.35, -1.92], ["Rh", 15.13, -9.45, -1.9], ["Rh", 17.05, -7.58, -1.9], ["Rh", 15.14, -11.33, 0.0], ["Rh", 17.06, -9.45, 0.03], ["Rh", 18.92, -7.57, 0.02], ["Rh", 5.65, -7.58, -9.48], ["Rh", 7.55, -5.68, -9.48], ["Rh", 9.48, -3.8, -9.49], ["Rh", 5.68, -9.45, -7.55], ["Rh", 7.55, -7.54, -7.58], ["Rh", 9.49, -5.67, -7.59], ["Rh", 11.37, -3.82, -7.57], ["Rh", 13.22, -1.89, -7.58], ["Rh", 15.14, 0.0, -7.55], ["Rh", 5.67, -11.38, -5.7], ["Rh", 7.57, -9.48, -5.69], ["Rh", 11.37, -5.67, -5.67], ["Rh", 13.26, -3.79, -5.68], ["Rh", 15.13, -1.92, -5.69], ["Rh", 7.56, -11.36, -3.79], ["Rh", 9.44, -9.47, -3.78], ["Rh", 11.36, -7.55, -3.79], ["Rh", 13.26, -5.68, -3.78], ["Rh", 15.16, -3.77, -3.79], ["Rh", 7.56, -13.24, -1.9], ["Rh", 9.42, -11.36, -1.9], ["Rh", 11.35, -9.43, -1.93], ["Rh", 13.24, -7.54, -1.89], ["Rh", 15.15, -5.65, -1.9], ["Rh", 17.02, -3.78, -1.86], ["Rh", 7.55, -15.15, 0.0], ["Rh", 9.42, -13.26, -0.01], ["Rh", 13.26, -9.43, 0.0], ["Rh", 17.06, -5.66, 0.0], ["Rh", 15.17, -9.44, 1.91], ["Rh", 17.07, -7.54, 1.93], ["Rh", 3.78, -7.58, -7.55], ["Rh", 5.66, -5.7, -7.59], ["Rh", 5.68, -7.57, -5.7], ["Rh", 7.54, -5.7, -5.65], ["Rh", 9.48, -3.82, -5.64], ["Rh", 11.4, -1.9, -5.65], ["Rh", 13.24, 0.01, -5.68], ["Rh", 7.56, -7.56, -3.76], ["Rh", 9.47, -5.66, -3.76], ["Rh", 11.36, -3.8, -3.77], ["Rh", 13.25, -1.91, -3.76], ["Rh", 5.68, -11.37, -1.88], ["Rh", 7.58, -9.45, -1.88], ["Rh", 9.46, -7.56, -1.91], ["Rh", 11.37, -5.7, -1.89], ["Rh", 13.23, -3.79, -1.88], ["Rh", 15.14, -1.94, -1.88], ["Rh", 7.59, -11.35, 0.0], ["Rh", 9.45, -9.43, 0.01], ["Rh", 11.38, -7.59, 0.01], ["Rh", 13.24, -5.67, 0.01], ["Rh", 15.12, -3.79, 0.03], ["Rh", 7.58, -13.25, 1.9], ["Rh", 9.44, -11.34, 1.91], ["Rh", 11.34, -9.44, 1.91], ["Rh", 13.24, -7.58, 1.92], ["Rh", 15.15, -5.65, 1.92], ["Rh", 17.04, -3.78, 1.9], ["Rh", 13.26, -9.42, 3.83], ["Rh", 15.15, -7.56, 3.78], ["Rh", 17.04, -5.68, 3.79], ["Rh", 3.8, -5.68, -5.69], ["Rh", 5.64, -3.78, -5.65], ["Rh", 7.56, -1.87, -5.64], ["Rh", 3.78, -7.56, -3.78], ["Rh", 5.66, -5.69, -3.79], ["Rh", 7.56, -3.8, -3.82], ["Rh", 9.48, -1.89, -3.82], ["Rh", 11.36, 0.01, -3.79], ["Rh", 13.24, 1.91, -3.78], ["Rh", 5.66, -7.55, -1.86], ["Rh", 7.56, -5.66, -1.89], ["Rh", 9.47, -3.8, -1.88], ["Rh", 11.35, -1.89, -1.9], ["Rh", 13.21, 0.0, -1.88], ["Rh", 5.7, -9.47, -0.01], ["Rh", 7.56, -7.57, -0.01], ["Rh", 9.47, -5.67, 0.0], ["Rh", 11.35, -3.79, 0.0], ["Rh", 13.23, -1.91, 0.0], ["Rh", 5.69, -11.34, 1.89], ["Rh", 7.57, -9.45, 1.9], ["Rh", 9.46, -7.57, 1.89], ["Rh", 11.35, -5.68, 1.91], ["Rh", 13.26, -3.79, 1.89], ["Rh", 15.14, -1.91, 1.92], ["Rh", 7.57, -11.35, 3.79], ["Rh", 9.47, -9.46, 3.79], ["Rh", 11.36, -7.56, 3.8], ["Rh", 13.25, -5.67, 3.79], ["Rh", 15.15, -3.78, 3.82], ["Rh", 13.27, -7.57, 5.69], ["Rh", 15.14, -5.65, 5.68], ["Rh", 17.05, -3.78, 5.68], ["Rh", 5.69, -13.23, 3.79], ["Rh", 3.78, -3.77, -3.77], ["Rh", 5.66, -1.88, -3.78], ["Rh", 7.56, 0.02, -3.79], ["Rh", 3.81, -5.68, -1.88], ["Rh", 5.66, -3.8, -1.89], ["Rh", 9.49, 0.02, -1.89], ["Rh", 11.38, 1.91, -1.89], ["Rh", 13.24, 3.79, -1.89], ["Rh", 3.8, -7.59, 0.0], ["Rh", 5.67, -5.67, 0.03], ["Rh", 7.58, -3.8, 0.04], ["Rh", 9.5, -1.9, 0.01], ["Rh", 11.37, 0.0, 0.02], ["Rh", 13.25, 1.9, 0.01], ["Rh", 5.68, -7.58, 1.9], ["Rh", 7.57, -5.71, 1.88], ["Rh", 9.49, -3.79, 1.9], ["Rh", 11.37, -1.89, 1.92], ["Rh", 13.24, 0.0, 1.91], ["Rh", 5.67, -9.46, 3.79], ["Rh", 7.57, -7.55, 3.79], ["Rh", 9.47, -5.7, 3.78], ["Rh", 11.37, -3.78, 3.78], ["Rh", 13.24, -1.89, 3.79], ["Rh", 15.15, -0.01, 3.76], ["Rh", 5.69, -11.35, 5.67], ["Rh", 7.57, -9.45, 5.69], ["Rh", 9.46, -7.55, 5.68], ["Rh", 11.38, -5.7, 5.69], ["Rh", 13.23, -3.78, 5.7], ["Rh", 15.14, -1.89, 5.68], ["Rh", 11.37, -7.59, 7.58], ["Rh", 13.25, -5.7, 7.56], ["Rh", 15.15, -3.77, 7.56], ["Rh", 1.9, -3.73, -1.89], ["Rh", 3.8, -1.88, -1.89], ["Rh", 5.66, 0.03, -1.89], ["Rh", 3.78, -3.77, -0.01], ["Rh", 5.67, -1.89, 0.01], ["Rh", 7.57, 0.02, 0.0], ["Rh", 9.47, 1.91, 0.0], ["Rh", 11.37, 3.79, 0.0], ["Rh", 3.8, -5.68, 1.9], ["Rh", 5.65, -3.8, 1.86], ["Rh", 7.57, -1.87, 1.86], ["Rh", 9.49, 0.01, 1.86], ["Rh", 11.36, 1.9, 1.89], ["Rh", 3.77, -7.58, 3.78], ["Rh", 5.66, -5.7, 3.8], ["Rh", 9.48, -1.85, 3.77], ["Rh", 11.36, 0.02, 3.8], ["Rh", 5.67, -7.58, 5.68], ["Rh", 7.56, -5.71, 5.69], ["Rh", 11.38, -1.86, 5.69], ["Rh", 5.67, -9.47, 7.57], ["Rh", 7.55, -7.57, 7.58], ["Rh", 9.47, -5.71, 7.6], ["Rh", 1.88, -1.9, 0.01], ["Rh", 3.79, 0.0, -0.01], ["Rh", 5.66, 1.87, 0.01], ["Rh", 1.9, -3.77, 1.91], ["Rh", 3.77, -1.89, 1.9], ["Rh", 5.68, 0.01, 1.9], ["Rh", 3.81, -3.79, 3.79], ["Rh", 3.78, -5.68, 5.68], ["Rh", 3.79, -7.57, 7.57], ["Rh", 20.81, -11.35, -1.89]]}, "run_times": ["relaxations with the learned potential PET-MAD, and not DFT, 4 runs (208 atoms): 25 to 39 s each on 4 vCPUs (AMD EPYC, Intel Xeon).", "PBEsol relaxation, in VASP, 4 runs (208 atoms): 1,520 to 3,911 s each on 32 vCPUs (AMD EPYC, Intel Xeon).", "r²SCAN single point with optical matrix elements, in VASP, 6 runs (208 atoms): 2,583 to 6,225 s each on 32 vCPUs (AMD EPYC, Intel Xeon).", "PBEsol single point with optical matrix elements, in VASP, 6 runs (208 atoms): 1,540 to 3,772 s each on 32 vCPUs (AMD EPYC, Intel Xeon).", "LDA single point with optical matrix elements, in VASP, 6 runs (208 atoms): 1,987 to 4,916 s each on 32 vCPUs (AMD EPYC)."]}